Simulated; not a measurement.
{"formula": "TeO2", "space_group": "P2_12_12_1", "property": "band gap's change with temperature", "method": {"name": "the non-adiabatic theory of Allen, Heine and Cardona, with r²SCAN's electrons and harmonic phonons from displaced atoms in a supercell", "program": "VASP 6.6.1, with our DFT code for the Born charges and the electronic permittivity; UPET 0.3.1 for the learned potentials; phonopy 4.13.0 to test the phonons; and our own scripts for the force constants, the longest polar waves and Fröhlich's estimate", "known_error": "In our tests on tetrahedral group IV, III–V and II–VI semiconductors, 12 slopes near 300 K were typically 12% off measurement, mostly too gentle, and 15 zero-point shifts 40% off (most against the values in Miglio et al., arXiv:2011.12765), mostly too large in size, but other crystals may err far more: in LiH the method missed nearly all of the gap's measured fall from 0 to 300 K."}, "notes": ["The phonons were calculated in one supercell, of 48 atoms and with one wave vector for its electrons, and interpolated to a mesh of 16×20×8, with a correction for longer polar waves.", "A broadening of the levels by 20 meV leaves the polar phonons' part of the slope unsure by about 20%, and usually too steep.", "The interpolation has the atoms' dipoles but not their quadrupoles, which overstates the piezoelectric coupling to sound, and can steepen the gap's fall by a few hundredths of a meV/K.", "With Te, spin–orbit coupling can change an edge and its shift.", "Each shift, and each change of the cell, is from the static crystal, whose atoms are at rest. A band edge's shift is positive upward in energy. The edges' wave vectors are the ground state's, and a real or warm crystal may order its valleys otherwise. Excitons, spin–orbit coupling and the phonons' anharmonicity are left out.", "Fröhlich's binding, αħω, is what the field of the polar phonons alone would give a carrier at its band edge, and is only for comparison. Its mass is the square of the mean of √m over directions and over the edge's bands, a polar phonon's energy from the edge.", "A band edge's k is in the reciprocal vectors of the cell that is given.", "The remaining notes are on the crystal's structure and ground state.", "The gap in r²SCAN is typically 20 to 30% too narrow, by our tests.", "With spin–orbit coupling a gap in r²SCAN is usually too narrow, so it needn't be nearer the real one than the gap without."], "caution": "Some of these results are doubtful; see the notes after them.", "values": {"slope_at_300_K_meV_per_K": null, "zero_point_shift_meV": null, "shift_at_300_K_meV": null}, "structure": {"cell": {"a": 4.433, "b": 4.882, "c": 8.785}, "sites": [["Te", "4a", 0.1184, 0.0321, 0.3975], ["O", "4a", 0.1712, 0.2464, 0.2246], ["O", "4a", 0.2252, 0.3572, 0.5397]], "relaxed_in": "r²SCAN", "starting_structure": "a measured one from the Crystallography Open Database"}, "ground_state": {"method": "r²SCAN", "program": "our DFT code", "energy_above_hull_meV_per_atom": 0, "band_gap_eV": 3.49, "band_gap_with_spin_orbit_eV": 3.36, "magnetic_order": "none"}, "notes_on_the_results": {"notes": ["No value is given.", "In r²SCAN a phonon branch is imaginary or nearly so between the wave vectors that were calculated.", "Either the crystal is close to a distortion or the interpolation fails, and harmonic averages can't be trusted.", "The run's numbers follow all the same, and may be far off.", "At a fixed lattice, zero-point motion moves the valence edge (at a point near k = (0.12, 0, 0)) by +231 meV and the conduction edge (at a point near k = (0.37, 0.31, 0)) by −199, and so the gap by −431.", "At 300 K these are +337, −291 and −627 meV.", "For comparison, the long-range field of polar phonons alone would bind a hole by 262 meV (α = 4.7, with ⟨√m⟩² = 3.7 electron masses), and an electron by 117 meV (α = 2.1, with ⟨√m⟩² = 0.71 electron masses).", "That is Fröhlich's αħω, with ε∞ = 4.6, ε₀ = 15.0 and a mean polar phonon of 56 meV.", "The phonons' mean energy is 42 meV.", "The atoms' root mean square displacements along one axis at 0 and 300 K are, in pm: O 6.4 and 12.8; Te 3.6 and 10.2.", "The crystal distorts, or has imaginary modes at rest or under a slight strain, in the learned potential PET-OMAD, which relaxes the structure in place of DFT.", "The thermal expansion is left out, since in the learned potential PET-MAD, which relaxes the structure in place of DFT, the crystal's phonons, averaged over its pulls and pushes, have an imaginary mode of 28i cm⁻¹.", "It may be unstable, or turn so under a slight strain, but a potential can also invent such a mode.", "Without the expansion there are no totals.", "At a fixed lattice, the gap changes by −0.962 meV/K near 300 K.", "None of these shifts is settled.", "Halving that mesh moves the shifts at 0 and 300 K by 14 and 21 meV, and the slope by 0.12 meV/K.", "Some phonons come out imaginary or next to zero from the interpolation, and the imaginary ones are left out.", "A second run, in a wider supercell, could outlast the 20 hours that a run is given here.", "In VASP's runs for the vibrations, the gap between the wave vectors of the ground state's edges is 3.46 eV before any shift."]}, "run_times": {"this_property": ["Our DFT code, r²SCAN single point (12 atoms, 48 k-points): 8 s on 4 vCPUs (AMD EPYC).", "Our DFT code, r²SCAN DFPT permittivity and Born charges with their ground state (12 atoms, 48 k-points, further k-points of its own for the field's response): 16 s on 16 vCPUs (AMD EPYC).", "The learned potential PET-OMAD, relaxation (12 atoms): 12 s on 4 vCPUs (Intel Xeon).", "The learned potential PET-MAD, relaxation, and quasi-harmonic phonons in supercells (12-atom unit cell): 2.3 min on 4 vCPUs (Intel Xeon).", "Our DFT code, r²SCAN single point with band energies (12 atoms, 48 k-points, bands at 1 k-point): 7 s on 4 vCPUs (AMD EPYC)."]}}